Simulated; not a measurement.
{"property": "adsorption energy", "adsorbate": "TiF4", "adsorbate_name": "titanium tetrafluoride", "adsorbate_formula": "F4Ti", "surface": "bare Ir(111)", "series": ["Adsorption of compounds of Ti on bare Ir(111), changing the ligands", "Adsorption of the compounds MF4 on bare Ir(111), changing the central atom M", "Adsorption of TiF4 on the close-packed faces of bare metals, changing the metal"], "definition": "The energy of the slab with one adsorbate, less those of the relaxed clean slab and the free adsorbate, so that a negative one means binding. It has no zero-point, thermal or spin–orbit term.", "method": "Plane-wave PAW DFT, with a dipole correction and Gaussian smearing of 0.2 eV, extrapolated to none. r²SCAN+rVV10 relaxed the slabs at a cutoff of 570 eV with a shifted 2×2 mesh, and their energies are single points with a shifted 3×3 mesh. rev-vdW-DF2 and vdW-DF2 each relaxed the lowest structure and its references again, with no search of its own (so a looser form may be lower in it) and with the slab scaled to its own lattice, at 510 eV (570 for vdW-DF2). The free adsorbate is in a box, at Γ with 0.01 eV of smearing. The DFT code's cutoffs are the middle of a smooth edge, and its single points have its search for lower electronic states. The slab's runs have no spin, and that with the adsorbate was tested for a magnetic state.", "slab": "The slab was cut from the bulk crystal, with 4 atomic layers. The lowest 2 are held at the bulk's places. Its cell has 64 Ir, and one adsorbate on one side, which is 0.98 per nm².", "search": "The learned potential PET-MAD with D3 and another learned potential proposed poses from 208 starts and 48 further moves. DFT took a few steps in 10 trials, and went on to relax 4. The search was for the whole molecule, and didn't look for its reactions, whose products may lie much lower. Starts were put in contact, so a barrier may lie between the gas and a structure here.", "known_errors": "Against 16 measured energies of NH₃ and small organic molecules on Cu, Ag, Au and Pt, r²SCAN+rVV10 failed our check. It missed them by 0.22 eV on average (31% of their mean), always binding too strongly, and changes between like cases by 0.22 eV (42%). The other methods' errors in the energies were 11% in rev-vdW-DF2, 34% in vdW-DF2 and 55% in RPBE (4 cases). None of those adsorbates had F or Ti. Against the RPA on its own structures, on Cu, Ru, Mo and TiN, r²SCAN+rVV10 bound molecules more strongly by 0.42 eV on average (44%, in 38 cases), and atoms and radicals by 0.45 eV (12%, in 17). rev-vdW-DF2 did so by 21% and 13%. In 70 random cases, two searches that were at least as thorough as this one differed by over 0.05 eV in five (by up to 1.2 eV, or about 50%), and in a sixth only one of them found a minimum with the molecule whole. So a lower structure is missed in a few per cent or more. In 25 cases, 1.3 to 2 times the area moved the energy by 0.02 eV on average (1%), and 0.19 at most. On ten metallic faces two more held layers moved CO's and O's energies by 0.06 eV on average (2%), and by 0.13 at most. ", "in_r²SCAN+rVV10": {"geometry": {"about": "A bond here is a distance within 0.4 Å of the sum of two covalent radii, or 0.3 Å with H.", "binding": "Its Ti is bonded to 1 Ir of the surface; 2 of its F are each bonded to 1 Ir of the surface.", "bonds_to_the_surface": {"adsorbate Ti (which had bonds to 4 F) to surface Ir": {"ang": [2.48], "bond_index_ICOBI": [0.77]}, "adsorbate F (which had bonds to 1 Ti) to surface Ir": {"ang": [2.12, 2.13], "bond_index_ICOBI": [0.23, 0.23]}}, "height_of_its_lowest_F_over_the_outermost_Ir_ang": 2.15, "its_most_changed_bonds_free_and_adsorbed_ang": {"Ti–F": [[1.748, 1.973], [1.748, 1.968], [1.748, 1.771], [1.748, 1.768]]}, "largest_move_in_the_slab_but_for_H_ang": {"Ir": 0.07}, "shortest_distance_to_its_periodic_images_ang": 7.69}, "parts_of_the_energy_eV": {"straining_the_adsorbate": 3.26, "joining_the_two_in_those_shapes": -3.96}, "rVV10's_term_within_the_whole_eV": -0.45, "bader_charges_e": {"net_on_the_adsorbate's_atoms": -0.38, "at_its_closest_bonds_before_and_after": {"adsorbate Ti (which had bonds to 4 F)": [2.42, 2.22], "adsorbate F (which had bonds to 1 Ti)": [-0.61, -0.67], "surface Ir": [-0.07, -0.4]}}, "dipole_of_the_free_adsorbate_debye": 0.0, "work_function_clean_and_covered_eV": [5.63, 6.24], "d_band_centre_of_the_clean_site_from_the_fermi_level_eV": {"Ir": -2.32}, "vibrations": {"about": "Harmonic and unscaled. The slab is fixed but for atoms bonded to the adsorbate (unless 6.5 or more times as heavy as their partner), so some modes are partly the slab's. The zero-point change is with all of it fixed. The adsorbed list has only modes with over 12% of their kinetic energy on the adsorbate. Modes against the surface are rough, and those under 100 cm⁻¹ aren't listed.", "free_per_cm": [801, 798, 798, 707, 214, 213, 213, 188, 188], "adsorbed_per_cm": [712, 706, 470, 399, 365, 317, 287, 265, 223, 179, 147, 105, 102], "change_of_zero_point_energy_on_adsorption_eV": 0.01}, "other_relaxed_structures": [{"binding": "Its Ti is bonded to 1 Ir of the surface; 3 of its F are each bonded to 1 Ir of the surface.", "closest_bonds": ["adsorbate Ti (which had bonds to 4 F) to surface Ir, 2.46 Å", "adsorbate F (which had bonds to 1 Ti) to surface Ir, 2.19 Å"], "energy_from_the_same_zero_eV": -0.58}, {"binding": "No atom of it is within bonding distance of the surface, and it has no ordinary hydrogen bond.", "energy_from_the_same_zero_eV": -0.45}], "structure": {"about": "In Å, from the slab's nearest atom, with z along the outward normal.", "cell_ang": [[10.844, 0.0, 0.0], [-5.422, 9.391, 0.0], [0.0, 0.0, 24.0]], "adsorbate": ["Ti 0.65 -2.00 2.34", "F 0.70 -3.56 3.17", "F 2.02 -1.28 3.21", "F -0.01 -0.15 2.12", "F -1.28 -2.31 2.12"], "nearest_atoms_of_the_slab": ["Ir 0.00 0.00 0.00", "Ir -1.39 -2.40 0.00", "Ir 1.40 -2.41 0.01", "Ir -2.74 -0.02 -0.05", "Ir 0.01 -4.76 -0.05", "Ir 2.74 -0.03 -0.05", "Ir -4.08 -2.39 -0.05", "Ir -1.35 2.33 -0.05", "Ir -2.72 -4.75 -0.05", "Ir 1.37 2.33 -0.05"]}}, "as_the_other_functionals_relaxed_it": {"rev-vdW-DF2": {"lattice_longer_by_percent": 0.6, "bond_from_its_Ti_to_Ir_ang": 2.51}, "vdW-DF2": {"lattice_longer_by_percent": 4.0, "bond_from_its_Ti_to_Ir_ang": 2.56}}, "orbital_levels_from_the_vacuum_eV": {"about": "An empty level within 1.2 eV of the vacuum is left out.", "r²SCAN+rVV10": {"free_adsorbate": {"highest_filled": -10.9, "lowest_empty": -3.96}}}, "runs_below": "They are those on the slab with its adsorbate, and any that ran out of memory. The references' had like inputs, and are left out with their warnings. The first steps were stopped after six on purpose, which the DFT code can call a failure.", "run_times": ["relaxations with a learned potential, and not DFT (69 atoms): 12 s on one shared H100.", "search for poses with the learned potential PET-MAD-S 1.6.0 and D3 (69 atoms): 562 s on 16 vCPUs (Intel Xeon).", "r²SCAN+rVV10 first steps from several poses in the DFT code, 3 runs (69 atoms): 574 to 1,085 s each on 8 vCPUs (Intel Xeon).", "r²SCAN+rVV10 relaxation (69 atoms): 196 s on 8 vCPUs (AMD EPYC).", "r²SCAN+rVV10 forces at displaced structures, for vibrations, in the DFT code, 2 runs (69 atoms): 1,907 to 3,846 s each on 8 vCPUs (AMD EPYC).", "r²SCAN+rVV10 single point, 2 runs (69 atoms): 895 to 2,546 s each on 16 vCPUs (AMD EPYC, Intel Xeon).", "r²SCAN+rVV10 single point, 2 runs (69 atoms): 280 to 743 s each on 8 vCPUs (AMD EPYC, Intel Xeon).", "rev-vdW-DF2 relaxation (69 atoms): 192 s on 8 vCPUs (Intel Xeon).", "rev-vdW-DF2 single point (69 atoms): 96 s on 8 vCPUs (AMD EPYC).", "vdW-DF2 relaxation (69 atoms): 369 s on 8 vCPUs (Intel Xeon).", "vdW-DF2 single point (69 atoms): 123 s on 8 vCPUs (AMD EPYC)."]}